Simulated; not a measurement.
{"step": "HBr* → Br* + H*", "face": "Mo₃Si(110)", "about": "Part of a network of reactions for the thermal atomic layer deposition of Mo3Si on itself. The slab was cut from the crystal at rev-vdW-DF2's lattice (a = 4.891 Å), and is 6.7 Å thick, with its lowest 44% of atoms held and Si outermost. In rev-vdW-DF2 it had the lowest surface energy of 15 endings of 5 low-index faces that aren't polar, each in its smallest cell, at chemical potentials midway between those of the film's equilibria with its two neighbouring solids. In rev-vdW-DF2's tests of this slab with Cl, CO and an adatom, a finer k-mesh than the energies' moved an energy of adsorption by up to 0.008 eV (0.5%), a wider cell (where the site was the same) by 0.005 eV (0.3%), and more held layers by 0.05 eV (3.1%), where the percentages are of those energies' mean size.", "method": "Plane-wave PAW DFT in our DFT code. rev-vdW-DF2 made the structures and vibrations, from starts that learned potentials proposed, and r²SCAN+rVV10, optB88-vdW and RPBE are single points on those structures. optB88-vdW is close kin to rev-vdW-DF2, so their agreement shows little, and RPBE has no dispersion, so it binds large fragments too weakly. A star marks what is adsorbed. Each fragment is alone in its cell on a clean face, where a film that grows is crowded and rough. Energies are electronic, with no zero-point energy unless they say so. The slab is Mo48Si24, with its lowest 32 atoms held, in a cell of 1.35 nm² by 22.5 Å, with a dipole correction. Its k-mesh is 2×2 shifted for structures and 3×3 shifted for energies, which are extrapolated from a Gaussian smearing of 0.2 eV. Each energy had a search for lower electronic states. rev-vdW-DF2's also tested for a magnet, and the other methods have spin only where it found one. Wavenumbers are with the slab held still, so by the reduced mass the stretch of a bond to one of its atoms is too low, by up to about half where that atom is much the lighter. Reactants and products are each at their lowest found, and apart, from runs that aren't among those timed here. Free molecules and solids were relaxed in rev-vdW-DF2 too, in cells and meshes of their own, and each method has one cutoff for them and the slab. Atoms count as bonded within 1.22 times the sum of their covalent radii plus 0.1 Å, and hollows of different stacking aren't told apart.", "search": "The learned potential PET-MAD began 18 scans and 40 guesses with the bonds half made, and refined the lowest, which it also tried at 24 other places. Another learned potential climbed from 32 copies of the lowest tops. DFT tried 4 of the lowest paths, and a lower one may exist. Moves between sites and conformers are taken to be faster than the step. One calculator jumped between all these structures, which is the likely cause of any warning on its trajectory's energy.", "known_errors": ["Against 15 barriers of small molecules on Ru, Rh, Ir and NiAl, derived from measurements (three are those of functionals that match molecular beams, one of them RPBE), the mean absolute error was 0.41 eV (46% of the mean size) in rev-vdW-DF2, 0.50 (55%) in r²SCAN+rVV10, 0.35 (39%) in optB88-vdW and 0.16 (18%) in RPBE. On average rev-vdW-DF2 put the 7 from the gas 0.56 eV (77%) too low, the 5 splittings on the surface 0.29 eV (31%) too low and the 3 recombinations 0.28 eV (22%) too high. In rev-vdW-DF2, 29 differences between them of over 0.2 eV (0.87 on average) were 58% off, and 86% had the right sign. So rev-vdW-DF2 missed our pass mark (0.2 eV and 25%, with differences under 50% off and 85% right in sign). RPBE met it. Trends between faces are barely tested. No measured case had a halogen, a precursor or a large ligand, or was on Mo or a silicide.", "A random 162 steps were searched again on PET-MAD alone, about three times as hard and from another seed. In rev-vdW-DF2 its top was over 0.1 eV lower (about 14% of a typical barrier) in 24, and that much higher in 11. Only 10 of the lower ones were converged saddles that lead to the products, and those were at most 0.5 eV lower.", "As a test of the program alone, VASP made r²SCAN+rVV10 single points on the same structures for 1099 steps of smaller fragments without spin. Its barriers differed from our DFT code's by a mean 0.004 eV (0.6% of their mean size), and by at most 0.03."], "outcome": "The top is a saddle that was converged on DFT's forces, with a negative curvature along its mode. DFT relaxations from its two sides gave the structures before and after it. Those could stop at 0.05 eV/Å, so either may be a shelf and no true minimum.", "top_above_the_reactants_eV": {"rev-vdW-DF2": 0.02, "r²SCAN+rVV10": 0.06, "optB88-vdW": 0.03, "RPBE": 0.07, "range": "0.05 eV, of values near zero (0.04 eV without RPBE)"}, "top_above_the_free_molecule_eV": {"rev-vdW-DF2": -0.35, "r²SCAN+rVV10": -0.34, "optB88-vdW": -0.35, "RPBE": 0.16, "range": "0.51 eV, 170% of their mean size (0.01 eV without RPBE)", "signs": "differ, but only by RPBE's"}, "reaction_energy_eV": {"rev-vdW-DF2": -0.98, "r²SCAN+rVV10": -1.03, "optB88-vdW": -0.95, "RPBE": -0.87, "range": "0.16 eV, 17% of their mean size (0.08 eV without RPBE)", "signs": "agree"}, "rates": {"about": "By transition-state theory, at kT/h over the highest in free energy of the top and the two sides, with no tunnelling, diffusion or count of equivalent paths. Where two fragments meet, a constant is per site, and is to be multiplied by both coverages. The adsorbate's atoms vibrate harmonically on a rigid slab, with imaginary modes and those under 50 cm⁻¹ raised to that, which understates the entropy of what is loosely bound.", "°C": [200, 300, 400], "forward": {"rev-vdW-DF2_zero_point_change_to_the_top_eV": -0.07, "rev-vdW-DF2_prefactor_over_the_top_at_300_°C_per_s": "1.1e+12", "log10_rate_constant_per_s": {"rev-vdW-DF2": [12.6, 12.5, 12.5], "r²SCAN+rVV10": [12.2, 12.2, 12.2], "optB88-vdW": [12.5, 12.4, 12.4], "RPBE": [12.0, 12.0, 12.0], "range": [0.6, 0.5, 0.5], "range_without_RPBE": [0.4, 0.3, 0.3]}}, "backward": {"rev-vdW-DF2_zero_point_change_to_the_top_eV": -0.09, "rev-vdW-DF2_prefactor_over_the_top_at_300_°C_per_s": "6.1e+12", "log10_rate_constant_per_s": {"rev-vdW-DF2": [3.0, 4.8, 6.0], "r²SCAN+rVV10": [2.1, 4.0, 5.4], "optB88-vdW": [3.2, 5.0, 6.2], "RPBE": [3.5, 5.2, 6.4], "range": [1.4, 1.2, 1.0], "range_without_RPBE": [1.1, 1.0, 0.8]}}, "from_the_gas": {"about": "Of an ideal gas that is trapped at every collision, and then either leaves or takes this step, on 15 sites a nm².", "collisions_per_site_and_s_at_10_Pa": [9000.0, 8200.0, 7500.0], "log10_chance_per_collision": {"rev-vdW-DF2": [0.0, -0.1, -0.2], "r²SCAN+rVV10": [0.0, -0.1, -0.2], "optB88-vdW": [0.0, -0.1, -0.2], "RPBE": [-4.1, -3.7, -3.5], "range": [4.1, 3.6, 3.3], "range_without_RPBE": [0.0, 0.0, 0.0]}}}, "in_rev-vdW-DF2": {"apart": {"HBr*": "Br to 1 Mo", "Br*": "Br to 1 Mo and 1 Si", "H*": "H to 3 Mo"}, "along_the_path": {"before": {"eV_against_the_top_on_the_structures_mesh": -0.02, "parting_Br1–H2_Å": 1.48, "bonded": "Br to 1 Mo"}, "top": {"eV_against_the_top_on_the_structures_mesh": 0.0, "parting_Br1–H2_Å": 1.58, "bonded": "Br to 1 Mo"}, "after": {"eV_against_the_top_on_the_structures_mesh": -0.87, "parting_Br1–H2_Å": 3.52, "bonded": "Br to 1 Mo; H to 1 Si"}}, "at_the_top": {"bonds_to_the_slab_Å": {"Br1–Mo(s)": [2.93]}, "own_bonds_Å": {"Br1–H2": 1.58}, "bader_charge_e": -0.15, "bader_charges_e": {"Br1": -0.26, "H2": 0.12}, "work_function_eV": {"clean": 4.7, "with_it": 4.75}, "d_band_centre_of_the_bonded_atoms_when_clean_eV": -0.28, "largest_move_of_a_slab_atom_Å": 0.11, "wavenumbers_cm-1": "63i 52 68 471 505 837", "structure_Å": "Br1 0.00 0.00 2.17; H2 0.81 1.13 1.41; Mo(s) -0.66 -0.94 -0.52"}}, "notes": ["No barrier was sought between the gas and its adsorbed state."], "run_times": ["a search for a fragment's poses with the learned potential PET-MAD (74 atoms): 219 s on 16 vCPUs (AMD EPYC).", "a search for a step's saddles with the learned potential PET-MAD (74 atoms): 846 s on 16 vCPUs (AMD EPYC).", "rev-vdW-DF2 search for a saddle and its ends in our DFT code, with the learned potential PET-MAD choosing the steps, 2 runs (74 atoms): 602 to 871 s each on 16 vCPUs (AMD EPYC).", "rev-vdW-DF2 relaxation of a slab in our DFT code (72 atoms): 31 s on 16 vCPUs (AMD EPYC).", "rev-vdW-DF2 single point on a slab in our DFT code, with a search for lower electronic states, 3 runs (72 to 74 atoms): 19 to 300 s each on 16 vCPUs (AMD EPYC).", "r²SCAN+rVV10 single point on a slab in our DFT code, with a search for lower electronic states, 2 runs (72 to 74 atoms): 95 to 157 s each on 16 vCPUs (AMD EPYC).", "optB88-vdW single point on a slab in our DFT code, with a search for lower electronic states, 2 runs (72 to 74 atoms): 30 to 71 s each on 16 vCPUs (AMD EPYC).", "RPBE single point on a slab in our DFT code, with a search for lower electronic states, 2 runs (72 to 74 atoms): 39 to 54 s each on 16 vCPUs (AMD EPYC).", "searches for saddles and their ends with a learned potential, and not DFT (74 atoms): 27 s on one shared H100.", "rev-vdW-DF2 force constants of an adsorbate by finite differences in our DFT code (74 atoms): 207 s on 16 vCPUs (AMD EPYC)."]}